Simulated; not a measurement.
{"formula": "Nd2Ti4O11", "space_group": "C2/c", "property": "band gap", "method": {"name": "HSE06, without phonons or spin–orbit coupling", "program": "our DFT code"}, "notes": ["HSE06's band edges were sought on its k-mesh, at points where the ground state's bands lie at or near their edges, and where its own levels pointed to a narrower gap. So a place that symmetry doesn't fix is usually taken from those bands, and is only rough.", "Real 4f levels can lie within the gap, and absorb light below it.", "Coordinates of k are in the reciprocal axes of the conventional cell.", "The remaining notes are on the crystal's structure and ground state.", "Nd is calculated as trivalent, with its 4f electrons held in the core, so their moment and levels are left out. Its PAW file is pslibrary's, regenerated with an added f projector that was set by agreement with VASP."], "structure": {"cell": {"a": 13.6, "b": 5.09, "c": 12.752, "beta": 108.86}, "sites": [["Nd", "8f", 0.1978, 0.0056, 0.094], ["Ti", "8f", 0.0301, 0.4485, 0.9026], ["Ti", "8f", 0.1099, 0.057, 0.3097], ["O", "4e", 0, 0.3451, 0.25], ["O", "8f", 0.045, 0.1424, 0.6682], ["O", "8f", 0.0676, 0.351, 0.0558], ["O", "8f", 0.1384, 0.2792, 0.4386], ["O", "8f", 0.1578, 0.2293, 0.9033], ["O", "8f", 0.2189, 0.1642, 0.2774]], "relaxed_in": "r²SCAN", "starting_structure": "a calculated one from the Materials Project"}, "values": {"band_gap_eV": 4.89, "gap_type": "indirect", "valence_top_at": "near k = (1, 0.34, 0)", "conduction_bottom_at": "zone-boundary point k = (1, 0, 0)", "least_direct_gap_eV": 4.92, "least_direct_gap_at": "zone-boundary point k = (1, 0, 0)"}, "ground_state": {"method": "r²SCAN", "program": "our DFT code", "energy_above_hull_meV_per_atom": 0, "band_gap_eV": 3.66, "magnetic_order_without_4f_moments": "none"}, "notes_on_the_results": {"on_the_method": {"known_error": "In our tests on 35 oxides of early transition metals to which it gave over 4 eV, HSE06's gap was always wider than the measured one, mostly an edge of absorption, by 1.0 eV on average."}}, "run_times": {"this_property": ["Our DFT code, HSE06 single point with band energies (34 atoms, 16 k-points, bands at 6 k-points): 6.4 min on 16 vCPUs (AMD EPYC)."]}}